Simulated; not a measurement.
{"formula": "Sr2La2CuTi3O12", "space_group": "P4/mmm", "property": "band gap and magnetic moments under pressure", "method": {"name": "r²SCAN, from cells of slightly less and more volume with the shape and atoms relaxed, at 0 K", "program": "dft", "known_error": "In our tests of r²SCAN on nine mostly stiff crystals without moments, the gap's dE/d ln V was on average 1.0 eV from the measured one and its dE/dP 7 meV per GPa, though a soft crystal's error per GPa can be many times that, and those tests say nothing of a magnet's slopes."}, "notes": ["The remaining notes are on the crystal's structure and ground state.", "r²SCAN can choose the wrong magnetic order, or give one to a crystal that really has none."], "caution": "The crystal's structure or ground state is in some doubt; see the notes after the results.", "values": {"gap_slope_with_pressure_meV_per_GPa": null, "gap_slope_with_log_volume_eV": null, "least_direct_gap_slope_with_log_volume_eV": null, "log_moment_slope_with_log_volume": null, "hydrostatic_bulk_modulus_GPa": 130}, "structure": {"cell": {"a": 3.851, "c": 17.046}, "sites": [["Sr", "2g", 0, 0, 0.0994], ["La", "2g", 0, 0, 0.3737], ["Cu", "1c", 0.5, 0.5, 0], ["Ti", "1d", 0.5, 0.5, 0.5], ["Ti", "2h", 0.5, 0.5, 0.2527], ["O", "2e", 0, 0.5, 0.5], ["O", "2f", 0, 0.5, 0], ["O", "2h", 0.5, 0.5, 0.15], ["O", "2h", 0.5, 0.5, 0.3871], ["O", "4i", 0, 0.5, 0.2764]], "relaxed_in": "r²SCAN", "starting_structure": "a calculated one from the Open Quantum Materials Database"}, "ground_state": {"method": "r²SCAN", "program": "dft", "energy_above_hull_meV_per_atom": 37, "band_gap_eV": 0.08, "magnetic_order": "antiferromagnetic"}, "notes_on_the_results": {"notes": ["With 1% less and more volume (steps of 0.01 in ln V), and the shape and atoms relaxed, in the same magnetic order, the pressure changes by +1.30 and −1.30 GPa, which is a bulk modulus of 130 GPa. Each 1% of volume changes a by 0.20% and c by 0.60%.", "The r²SCAN gap falls under 0.05 eV, which counts as none, when squeezed, so no slope is given. From the squeezed cell to the stretched one, the conduction bands begin −0.040, 0.070 and 0.211 eV above the top of the valence bands.", "The moments are too weak for a slope, at 0.035 μB per atom. From the squeezed cell to the stretched one, the integral of the spin density's size is 0.035, 0.035 and 0.035 μB per atom.", "The remaining notes are on the crystal's structure and ground state.", "Without a U, the gap in r²SCAN of a compound with moments on an open d shell can be several times too narrow."]}, "run_times": {"this_property": ["r²SCAN relaxation in a fixed cell, 5 runs (40 atoms, 243 k-points, spin-polarised): from 59 s (1 step) to 2.5 min (5 steps) on 16 vCPUs, summing to 9.0 min.", "r²SCAN single point with band energies, 3 runs (40 atoms, 243 k-points, spin-polarised): from 58 s (bands at 63 k-points) to 1.8 min (bands at 46 k-points) on 16 vCPUs, summing to 4.2 min.", "Together these used 3.5 vCPU-hours."]}}